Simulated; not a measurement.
{"series": "A molecule breaks one of a surface atom's bonds (the etchant: H₂O; the proton's relay: none; the surface: Si(100)-(2×1), with one H on each dimer atom; the site: 1; the bond: to *SiH (a dimer bond); the atom's bonds to the solid: 3)", "what_changes": "the atom's end groups", "about": "These values are gathered from the members' own records, and the series may have further members that aren't given here. A pair of members is compared in the methods that have both. The methods disagree on it if two put it in opposite orders, each by more than any stated margin, and it's otherwise too close to tell if one is within that margin. Signs are counted likewise. A percentage is null where the mean size is within the margin. Agreement between methods doesn't show that they're right.", "quantities": [{"quantity": "the barrier from the lowest earlier minimum on the surface to the saddle, in eV", "methods_and_checks": ["Plane-wave PAW DFT on slabs in the DFT code, with no zero-point terms. A learned potential proposed the structures, r²SCAN+rVV10 converged them, and any other method is a single point on those. Where 17 saddles from the same search were set against experiments, mostly for small molecules on silicon and metals, r²SCAN+rVV10's energy from the gas was off by 0.38 eV on average (70% of their mean size), and too low in 16. Against seven measured activation energies of eliminations from silanes, halodisilanes and germanes in the gas, r²SCAN+rVV10 with zero-point terms was off by 0.18 eV on average (8%), and missed our mark on the changes between like reactions (0.28 eV off, or about 100% of their mean size). On those molecules ωB97M-V (7%) and CCSD(T) (5%) met our marks. The highest step of one atom's removal didn't predict the measured activation energies of eight whole etches of Si and SiO₂, and missed our mark. Three of those, all by halogens or their atoms, had a stage for which no path to a stable product was found, and the other five were off by 0.8 eV on average (about 80%). RPBE has no dispersion term, so can put a state that dispersion binds, as it does a large adsorbed molecule, far too high. The methods' agreement is therefore also counted without it. A value “on a cluster” is a hybrid's on the slab, corrected to the named method on a cluster that is cut from it, and so isn't independent of that hybrid's."], "members": [{"member": "(OH)", "note": "Its own record lists a doubt.", "r²SCAN+rVV10": 1.39, "CCSD(T) on a cluster": 1.49, "HSE06-D3(BJ)": 1.39, "rev-vdW-DF2": 1.34, "RPBE": 1.56, "ωB97M-V": 1.38}, {"member": "F", "note": "Its own record lists a doubt.", "r²SCAN+rVV10": 1.15, "CCSD(T) on a cluster": 1.34, "HSE06-D3(BJ)": 1.15, "rev-vdW-DF2": 1.11, "RPBE": 1.25, "ωB97M-V": 1.23}, {"member": "H", "note": "Its own record lists a doubt.", "r²SCAN+rVV10": 1.36, "CCSD(T) on a cluster": 1.55, "HSE06-D3(BJ)": 1.34, "rev-vdW-DF2": 1.27, "RPBE": 1.36, "ωB97M-V": 1.46}], "agreement": {"margin": 0.03, "all methods but CCSD(T) on a cluster and RPBE": {"on_each_member's_sign": {"agree": 3, "disagree": 0}, "on_each_pair's_order": {"agree": 2, "disagree": 1}}, "all methods": {"on_each_member's_sign": {"agree": 3, "disagree": 0}, "on_each_pair's_order": {"agree": 2, "disagree": 1}}, "HSE06-D3(BJ) against r²SCAN+rVV10": {"on_each_member's_sign": {"agree": 3, "disagree": 0}, "on_each_pair's_order": {"agree": 2, "disagree": 0, "too_close_to_tell": 1}, "mean_difference": -0.00667, "mean_absolute_difference_as_percent_of_the_mean_size": 0.5, "mean_absolute_difference_in_changes_between_members_as_percent_of_their_mean_size": 8.3}, "rev-vdW-DF2 against r²SCAN+rVV10": {"on_each_member's_sign": {"agree": 3, "disagree": 0}, "on_each_pair's_order": {"agree": 2, "disagree": 0, "too_close_to_tell": 1}, "mean_difference": -0.06, "mean_absolute_difference_as_percent_of_the_mean_size": 4.6, "mean_absolute_difference_in_changes_between_members_as_percent_of_their_mean_size": 20.8}, "ωB97M-V against r²SCAN+rVV10": {"on_each_member's_sign": {"agree": 3, "disagree": 0}, "on_each_pair's_order": {"agree": 2, "disagree": 0, "too_close_to_tell": 1}, "mean_difference": 0.0567, "mean_absolute_difference_as_percent_of_the_mean_size": 4.9, "mean_absolute_difference_in_changes_between_members_as_percent_of_their_mean_size": 45.8}, "CCSD(T) on a cluster against r²SCAN+rVV10": {"on_each_member's_sign": {"agree": 3, "disagree": 0}, "on_each_pair's_order": {"agree": 2, "disagree": 0, "too_close_to_tell": 1}, "mean_difference": 0.16, "mean_absolute_difference_as_percent_of_the_mean_size": 12.3, "mean_absolute_difference_in_changes_between_members_as_percent_of_their_mean_size": 37.5}, "RPBE against r²SCAN+rVV10": {"on_each_member's_sign": {"agree": 3, "disagree": 0}, "on_each_pair's_order": {"agree": 2, "disagree": 0, "too_close_to_tell": 1}, "mean_difference": 0.09, "mean_absolute_difference_as_percent_of_the_mean_size": 6.9, "mean_absolute_difference_in_changes_between_members_as_percent_of_their_mean_size": 70.8}}}, {"quantity": "the largest rise on the whole way from the reactants to the products, any desorption included, in eV", "methods_and_checks": ["Plane-wave PAW DFT on slabs in the DFT code, with no zero-point terms. A learned potential proposed the structures, r²SCAN+rVV10 converged them, and any other method is a single point on those. Where 17 saddles from the same search were set against experiments, mostly for small molecules on silicon and metals, r²SCAN+rVV10's energy from the gas was off by 0.38 eV on average (70% of their mean size), and too low in 16. Against seven measured activation energies of eliminations from silanes, halodisilanes and germanes in the gas, r²SCAN+rVV10 with zero-point terms was off by 0.18 eV on average (8%), and missed our mark on the changes between like reactions (0.28 eV off, or about 100% of their mean size). On those molecules ωB97M-V (7%) and CCSD(T) (5%) met our marks. The highest step of one atom's removal didn't predict the measured activation energies of eight whole etches of Si and SiO₂, and missed our mark. Three of those, all by halogens or their atoms, had a stage for which no path to a stable product was found, and the other five were off by 0.8 eV on average (about 80%). RPBE has no dispersion term, so can put a state that dispersion binds, as it does a large adsorbed molecule, far too high. The methods' agreement is therefore also counted without it. A value “on a cluster” is a hybrid's on the slab, corrected to the named method on a cluster that is cut from it, and so isn't independent of that hybrid's."], "members": [{"member": "(OH)", "note": "Its own record lists a doubt.", "r²SCAN+rVV10": 1.39, "CCSD(T) on a cluster": 1.49, "HSE06-D3(BJ)": 1.39, "rev-vdW-DF2": 1.34, "RPBE": 1.56, "ωB97M-V": 1.38}, {"member": "F", "note": "Its own record lists a doubt.", "r²SCAN+rVV10": 1.15, "CCSD(T) on a cluster": 1.34, "HSE06-D3(BJ)": 1.15, "rev-vdW-DF2": 1.11, "RPBE": 1.3, "ωB97M-V": 1.23}, {"member": "H", "note": "Its own record lists a doubt.", "r²SCAN+rVV10": 1.36, "CCSD(T) on a cluster": 1.55, "HSE06-D3(BJ)": 1.34, "rev-vdW-DF2": 1.27, "RPBE": 1.47, "ωB97M-V": 1.46}], "agreement": {"margin": 0.03, "all methods but CCSD(T) on a cluster and RPBE": {"on_each_member's_sign": {"agree": 3, "disagree": 0}, "on_each_pair's_order": {"agree": 2, "disagree": 1}}, "all methods": {"on_each_member's_sign": {"agree": 3, "disagree": 0}, "on_each_pair's_order": {"agree": 2, "disagree": 1}}, "HSE06-D3(BJ) against r²SCAN+rVV10": {"on_each_member's_sign": {"agree": 3, "disagree": 0}, "on_each_pair's_order": {"agree": 2, "disagree": 0, "too_close_to_tell": 1}, "mean_difference": -0.00667, "mean_absolute_difference_as_percent_of_the_mean_size": 0.5, "mean_absolute_difference_in_changes_between_members_as_percent_of_their_mean_size": 8.3}, "rev-vdW-DF2 against r²SCAN+rVV10": {"on_each_member's_sign": {"agree": 3, "disagree": 0}, "on_each_pair's_order": {"agree": 2, "disagree": 0, "too_close_to_tell": 1}, "mean_difference": -0.06, "mean_absolute_difference_as_percent_of_the_mean_size": 4.6, "mean_absolute_difference_in_changes_between_members_as_percent_of_their_mean_size": 20.8}, "ωB97M-V against r²SCAN+rVV10": {"on_each_member's_sign": {"agree": 3, "disagree": 0}, "on_each_pair's_order": {"agree": 2, "disagree": 0, "too_close_to_tell": 1}, "mean_difference": 0.0567, "mean_absolute_difference_as_percent_of_the_mean_size": 4.9, "mean_absolute_difference_in_changes_between_members_as_percent_of_their_mean_size": 45.8}, "CCSD(T) on a cluster against r²SCAN+rVV10": {"on_each_member's_sign": {"agree": 3, "disagree": 0}, "on_each_pair's_order": {"agree": 2, "disagree": 0, "too_close_to_tell": 1}, "mean_difference": 0.16, "mean_absolute_difference_as_percent_of_the_mean_size": 12.3, "mean_absolute_difference_in_changes_between_members_as_percent_of_their_mean_size": 37.5}, "RPBE against r²SCAN+rVV10": {"on_each_member's_sign": {"agree": 3, "disagree": 0}, "on_each_pair's_order": {"agree": 2, "disagree": 0, "too_close_to_tell": 1}, "mean_difference": 0.143, "mean_absolute_difference_as_percent_of_the_mean_size": 11.0, "mean_absolute_difference_in_changes_between_members_as_percent_of_their_mean_size": 25.0}}}, {"quantity": "the saddle's energy from the gas, in eV", "methods_and_checks": ["Plane-wave PAW DFT on slabs in the DFT code, with no zero-point terms. A learned potential proposed the structures, r²SCAN+rVV10 converged them, and any other method is a single point on those. Where 17 saddles from the same search were set against experiments, mostly for small molecules on silicon and metals, r²SCAN+rVV10's energy from the gas was off by 0.38 eV on average (70% of their mean size), and too low in 16. Against seven measured activation energies of eliminations from silanes, halodisilanes and germanes in the gas, r²SCAN+rVV10 with zero-point terms was off by 0.18 eV on average (8%), and missed our mark on the changes between like reactions (0.28 eV off, or about 100% of their mean size). On those molecules ωB97M-V (7%) and CCSD(T) (5%) met our marks. The highest step of one atom's removal didn't predict the measured activation energies of eight whole etches of Si and SiO₂, and missed our mark. Three of those, all by halogens or their atoms, had a stage for which no path to a stable product was found, and the other five were off by 0.8 eV on average (about 80%). RPBE has no dispersion term, so can put a state that dispersion binds, as it does a large adsorbed molecule, far too high. The methods' agreement is therefore also counted without it. A value “on a cluster” is a hybrid's on the slab, corrected to the named method on a cluster that is cut from it, and so isn't independent of that hybrid's."], "members": [{"member": "(OH)", "note": "Its own record lists a doubt.", "r²SCAN+rVV10": 0.89, "CCSD(T) on a cluster": 1.04, "HSE06-D3(BJ)": 0.92, "rev-vdW-DF2": 0.88, "RPBE": 1.42, "ωB97M-V": 0.92}, {"member": "F", "note": "Its own record lists a doubt.", "r²SCAN+rVV10": 0.8, "CCSD(T) on a cluster": 0.98, "HSE06-D3(BJ)": 0.85, "rev-vdW-DF2": 0.81, "RPBE": 1.3, "ωB97M-V": 0.86}, {"member": "H", "note": "Its own record lists a doubt.", "r²SCAN+rVV10": 1.11, "CCSD(T) on a cluster": 1.3, "HSE06-D3(BJ)": 1.12, "rev-vdW-DF2": 1.06, "RPBE": 1.47, "ωB97M-V": 1.2}], "agreement": {"margin": 0.03, "all methods but CCSD(T) on a cluster and RPBE": {"on_each_member's_sign": {"agree": 3, "disagree": 0}, "on_each_pair's_order": {"agree": 3, "disagree": 0}}, "all methods": {"on_each_member's_sign": {"agree": 3, "disagree": 0}, "on_each_pair's_order": {"agree": 3, "disagree": 0}}, "HSE06-D3(BJ) against r²SCAN+rVV10": {"on_each_member's_sign": {"agree": 3, "disagree": 0}, "on_each_pair's_order": {"agree": 3, "disagree": 0}, "mean_difference": 0.03, "mean_absolute_difference_as_percent_of_the_mean_size": 3.2, "mean_absolute_difference_in_changes_between_members_as_percent_of_their_mean_size": 12.9}, "rev-vdW-DF2 against r²SCAN+rVV10": {"on_each_member's_sign": {"agree": 3, "disagree": 0}, "on_each_pair's_order": {"agree": 3, "disagree": 0}, "mean_difference": -0.0167, "mean_absolute_difference_as_percent_of_the_mean_size": 2.5, "mean_absolute_difference_in_changes_between_members_as_percent_of_their_mean_size": 19.4}, "ωB97M-V against r²SCAN+rVV10": {"on_each_member's_sign": {"agree": 3, "disagree": 0}, "on_each_pair's_order": {"agree": 3, "disagree": 0}, "mean_difference": 0.06, "mean_absolute_difference_as_percent_of_the_mean_size": 6.4, "mean_absolute_difference_in_changes_between_members_as_percent_of_their_mean_size": 19.4}, "CCSD(T) on a cluster against r²SCAN+rVV10": {"on_each_member's_sign": {"agree": 3, "disagree": 0}, "on_each_pair's_order": {"agree": 3, "disagree": 0}, "mean_difference": 0.173, "mean_absolute_difference_as_percent_of_the_mean_size": 18.6, "mean_absolute_difference_in_changes_between_members_as_percent_of_their_mean_size": 12.9}, "RPBE against r²SCAN+rVV10": {"on_each_member's_sign": {"agree": 3, "disagree": 0}, "on_each_pair's_order": {"agree": 3, "disagree": 0}, "mean_difference": 0.463, "mean_absolute_difference_as_percent_of_the_mean_size": 49.6, "mean_absolute_difference_in_changes_between_members_as_percent_of_their_mean_size": 54.8}}}, {"quantity": "the adsorption energy, in eV", "methods_and_checks": ["Plane-wave PAW DFT on slabs in the DFT code, with no zero-point terms. A learned potential proposed the structures, r²SCAN+rVV10 converged them, and any other method is a single point on those. Where 17 saddles from the same search were set against experiments, mostly for small molecules on silicon and metals, r²SCAN+rVV10's energy from the gas was off by 0.38 eV on average (70% of their mean size), and too low in 16. Against seven measured activation energies of eliminations from silanes, halodisilanes and germanes in the gas, r²SCAN+rVV10 with zero-point terms was off by 0.18 eV on average (8%), and missed our mark on the changes between like reactions (0.28 eV off, or about 100% of their mean size). On those molecules ωB97M-V (7%) and CCSD(T) (5%) met our marks. The highest step of one atom's removal didn't predict the measured activation energies of eight whole etches of Si and SiO₂, and missed our mark. Three of those, all by halogens or their atoms, had a stage for which no path to a stable product was found, and the other five were off by 0.8 eV on average (about 80%). RPBE has no dispersion term, so can put a state that dispersion binds, as it does a large adsorbed molecule, far too high. The methods' agreement is therefore also counted without it. A value “on a cluster” is a hybrid's on the slab, corrected to the named method on a cluster that is cut from it, and so isn't independent of that hybrid's."], "members": [{"member": "(OH)", "note": "Its own record lists a doubt.", "r²SCAN+rVV10": -0.5, "CCSD(T) on a cluster": -0.45, "HSE06-D3(BJ)": -0.48, "rev-vdW-DF2": -0.45, "RPBE": -0.13, "ωB97M-V": -0.46}, {"member": "F", "note": "Its own record lists a doubt.", "r²SCAN+rVV10": -0.35, "CCSD(T) on a cluster": -0.35, "HSE06-D3(BJ)": -0.31, "rev-vdW-DF2": -0.3, "RPBE": 0.06, "ωB97M-V": -0.37}, {"member": "H", "note": "Its own record lists a doubt.", "r²SCAN+rVV10": -0.25, "CCSD(T) on a cluster": -0.25, "HSE06-D3(BJ)": -0.23, "rev-vdW-DF2": -0.21, "RPBE": 0.11, "ωB97M-V": -0.26}], "agreement": {"margin": 0.03, "all methods but CCSD(T) on a cluster and RPBE": {"on_each_member's_sign": {"agree": 3, "disagree": 0}, "on_each_pair's_order": {"agree": 3, "disagree": 0}}, "all methods": {"on_each_member's_sign": {"agree": 1, "disagree": 2}, "on_each_pair's_order": {"agree": 3, "disagree": 0}}, "HSE06-D3(BJ) against r²SCAN+rVV10": {"on_each_member's_sign": {"agree": 3, "disagree": 0}, "on_each_pair's_order": {"agree": 3, "disagree": 0}, "mean_difference": 0.0267, "mean_absolute_difference_as_percent_of_the_mean_size": 7.3, "mean_absolute_difference_in_changes_between_members_as_percent_of_their_mean_size": 8.0}, "rev-vdW-DF2 against r²SCAN+rVV10": {"on_each_member's_sign": {"agree": 3, "disagree": 0}, "on_each_pair's_order": {"agree": 3, "disagree": 0}, "mean_difference": 0.0467, "mean_absolute_difference_as_percent_of_the_mean_size": 12.7, "mean_absolute_difference_in_changes_between_members_as_percent_of_their_mean_size": 4.0}, "ωB97M-V against r²SCAN+rVV10": {"on_each_member's_sign": {"agree": 3, "disagree": 0}, "on_each_pair's_order": {"agree": 3, "disagree": 0}, "mean_difference": 0.00333, "mean_absolute_difference_as_percent_of_the_mean_size": 6.4, "mean_absolute_difference_in_changes_between_members_as_percent_of_their_mean_size": 24.0}, "CCSD(T) on a cluster against r²SCAN+rVV10": {"on_each_member's_sign": {"agree": 3, "disagree": 0}, "on_each_pair's_order": {"agree": 3, "disagree": 0}, "mean_difference": 0.0167, "mean_absolute_difference_as_percent_of_the_mean_size": 4.5, "mean_absolute_difference_in_changes_between_members_as_percent_of_their_mean_size": 20.0}, "RPBE against r²SCAN+rVV10": {"on_each_member's_sign": {"agree": 1, "disagree": 2}, "on_each_pair's_order": {"agree": 3, "disagree": 0}, "mean_difference": 0.38, "mean_absolute_difference_as_percent_of_the_mean_size": 103.6, "mean_absolute_difference_in_changes_between_members_as_percent_of_their_mean_size": 20.0}}}, {"quantity": "the reaction energy, in eV", "methods_and_checks": ["Plane-wave PAW DFT on slabs in the DFT code, with no zero-point terms. A learned potential proposed the structures, r²SCAN+rVV10 converged them, and any other method is a single point on those. Where 17 saddles from the same search were set against experiments, mostly for small molecules on silicon and metals, r²SCAN+rVV10's energy from the gas was off by 0.38 eV on average (70% of their mean size), and too low in 16. Against seven measured activation energies of eliminations from silanes, halodisilanes and germanes in the gas, r²SCAN+rVV10 with zero-point terms was off by 0.18 eV on average (8%), and missed our mark on the changes between like reactions (0.28 eV off, or about 100% of their mean size). On those molecules ωB97M-V (7%) and CCSD(T) (5%) met our marks. The highest step of one atom's removal didn't predict the measured activation energies of eight whole etches of Si and SiO₂, and missed our mark. Three of those, all by halogens or their atoms, had a stage for which no path to a stable product was found, and the other five were off by 0.8 eV on average (about 80%). RPBE has no dispersion term, so can put a state that dispersion binds, as it does a large adsorbed molecule, far too high. The methods' agreement is therefore also counted without it. A value “on a cluster” is a hybrid's on the slab, corrected to the named method on a cluster that is cut from it, and so isn't independent of that hybrid's."], "members": [{"member": "(OH)", "note": "Its own record lists a doubt.", "r²SCAN+rVV10": -1.12, "CCSD(T) on a cluster": -1.16, "HSE06-D3(BJ)": -0.98, "rev-vdW-DF2": -0.99, "RPBE": -0.39, "ωB97M-V": -1.23}, {"member": "F", "note": "Its own record lists a doubt.", "r²SCAN+rVV10": -1.15, "CCSD(T) on a cluster": -1.17, "HSE06-D3(BJ)": -0.99, "rev-vdW-DF2": -1.01, "RPBE": -0.46, "ωB97M-V": -1.23}, {"member": "H", "note": "Its own record lists a doubt. It's to the lowest product found. The path's own is -0.78 eV in r²SCAN+rVV10.", "r²SCAN+rVV10": -0.84, "CCSD(T) on a cluster": -0.82, "HSE06-D3(BJ)": -0.72, "rev-vdW-DF2": -0.77, "RPBE": -0.3, "ωB97M-V": -0.87}], "agreement": {"margin": 0.03, "all methods but CCSD(T) on a cluster and RPBE": {"on_each_member's_sign": {"agree": 3, "disagree": 0}, "on_each_pair's_order": {"agree": 2, "disagree": 0, "too_close_to_tell": 1}}, "all methods": {"on_each_member's_sign": {"agree": 3, "disagree": 0}, "on_each_pair's_order": {"agree": 2, "disagree": 0, "too_close_to_tell": 1}}, "HSE06-D3(BJ) against r²SCAN+rVV10": {"on_each_member's_sign": {"agree": 3, "disagree": 0}, "on_each_pair's_order": {"agree": 2, "disagree": 0, "too_close_to_tell": 1}, "mean_difference": 0.14, "mean_absolute_difference_as_percent_of_the_mean_size": 13.5, "mean_absolute_difference_in_changes_between_members_as_percent_of_their_mean_size": 12.9}, "rev-vdW-DF2 against r²SCAN+rVV10": {"on_each_member's_sign": {"agree": 3, "disagree": 0}, "on_each_pair's_order": {"agree": 2, "disagree": 0, "too_close_to_tell": 1}, "mean_difference": 0.113, "mean_absolute_difference_as_percent_of_the_mean_size": 10.9, "mean_absolute_difference_in_changes_between_members_as_percent_of_their_mean_size": 22.6}, "ωB97M-V against r²SCAN+rVV10": {"on_each_member's_sign": {"agree": 3, "disagree": 0}, "on_each_pair's_order": {"agree": 2, "disagree": 0, "too_close_to_tell": 1}, "mean_difference": -0.0733, "mean_absolute_difference_as_percent_of_the_mean_size": 7.1, "mean_absolute_difference_in_changes_between_members_as_percent_of_their_mean_size": 25.8}, "CCSD(T) on a cluster against r²SCAN+rVV10": {"on_each_member's_sign": {"agree": 3, "disagree": 0}, "on_each_pair's_order": {"agree": 2, "disagree": 0, "too_close_to_tell": 1}, "mean_difference": -0.0133, "mean_absolute_difference_as_percent_of_the_mean_size": 2.6, "mean_absolute_difference_in_changes_between_members_as_percent_of_their_mean_size": 19.4}, "RPBE against r²SCAN+rVV10": {"on_each_member's_sign": {"agree": 3, "disagree": 0}, "on_each_pair's_order": {"agree": 2, "disagree": 0, "too_close_to_tell": 1}, "mean_difference": 0.653, "mean_absolute_difference_as_percent_of_the_mean_size": 63.0, "mean_absolute_difference_in_changes_between_members_as_percent_of_their_mean_size": 61.3}}}]}